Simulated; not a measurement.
{"film": "amorphous Y₂O₃", "gas": "H₂O", "method": "Plane-wave PAW DFT in VASP 6.6.1, at Γ, in fixed periodic cells with one neutral molecule or atom of the gas. The learned potential PET-MAD-S 1.6, with D3, proposed the sites and paths, and chose the optimiser's steps. Any structure here was then relaxed on r²SCAN+rVV10's own forces, with a cutoff of 400 eV and VASP's standard PAW datasets for most non-metals. Those settings also gave the vibrations, and leave multiple bonds such as N₂'s about 1% too long. Energies are single points at those structures, with more accurate datasets and a cutoff of 600 eV, in r²SCAN+rVV10, rev-vdW-DF2, PBE0-D3(BJ) and r²SCAN. The last lacks long-range dispersion, and any of them may prefer another site or path than the first's. Spin is assumed to be absent. Energies have no zero-point or thermal term, unless they say so.", "cells": "The film is modelled by 6 periodic cells, with no surface, which were chosen from 12 for a low energy and a wide gap. First the learned potential PET-MAD-S 1.6 quenched them from the melt at a median of about 600 K/ps, with springs to keep hot anions from pairing. r²SCAN, in an earlier build of our DFT code, then aged each by keeping whichever of over 100 local disturbances lowered it, and r²SCAN+rVV10 relaxed it to zero stress. This case tried 5 of them, with their atoms relaxed again in VASP.", "check_against_measurements": "This case has no verdict of its own. r²SCAN+rVV10's medians, with zero-point energy, were compared with measurements by marks that were set beforehand. For He, Ne, H₂, O₂, Ar and N₂ in plain, melt-quenched amorphous SiO₂ they're 0.07 eV from silica glass's heats of solution on average, and five bind too strongly. That passes the mark of 0.1 eV, but is 64% of their mean size, so it shows little more than that they're small. SiO₂ of ordinary density that was built by bond switching does the same.", "known_errors": "These are in r²SCAN+rVV10, with percentages of the values' mean size. A case's cells scatter by 0.12 eV (33%) on average, as a standard deviation, so a median of five is itself rough. In cells of 22 films, nearly all of light elements, eight k-points, relaxing at the final settings, or single points in a second code (our DFT code) each moved the value by at most 0.006 eV (under 2%) on average, as did eight copies of the cell with one molecule, in the learned potential. A harder search from another seed found a site more than 0.05 eV lower in 1 of 30 cells, by 0.38 eV (57% of that one).", "film_alone": {"atoms_in_a_cell": {"O": 63, "Y": 42}, "density_g_per_cm3": 5.09, "median_gap_at_Γ_eV": {"r²SCAN+rVV10": 4.14, "rev-vdW-DF2": 3.66, "PBE0-D3(BJ)": 5.94, "r²SCAN": 4.21}}, "definitions": "A cell's energy of solution is that of moving one molecule or atom from the vacuum to the lowest site found in that cell, and is negative where it binds. The gas has to stay whole, with no new covalent bond, though it may bind to a metal's ion, and H₂O, NH₃, HF and H₂ to any cation. The potential relaxed it from dozens of starts in each cell, and r²SCAN+rVV10 from the lowest few of those. A real film also has rare sites that cells so small lack, which could hold the first of a gas more tightly. The gas's vibrations are harmonic, with the film held. One whose force constant is negative or under 0.05 eV/Å² is listed as soft, and is raised to that wherever it's used. The film's strain energy is that of its atoms as they stand, with the gas taken away, minus the relaxed film's. Two of the film's atoms count as bonded up to 0.33 Å beyond their covalent radii's sum, but not a metal to a metal, Si or Ge, nor two cations that only share an edge. A bond is listed as broken or made only if their distance also changes by more than 0.5 Å.", "cells_with_a_value": 5, "doubts": ["Some of these results are doubtful; see the notes after them."], "free_gas_in_r²SCAN+rVV10": {"bonds_Å": [0.964, 0.965], "wavenumbers_per_cm": [1610, 3790, 3910]}, "median_energy_of_solution_eV": {"r²SCAN+rVV10": -1.11, "rev-vdW-DF2": -0.91, "PBE0-D3(BJ)": -1.04, "r²SCAN": -0.86}, "methods_with_dispersion_agree": {"on_the_sign": true, "spread_eV": 0.2, "as_a_percent_of_r²SCAN+rVV10's": 18}, "r²SCAN+rVV10's_median_with_the_gas's_zero-point_energy_eV": -1.0, "by_cell": {"cell 1": {"energy_above_the_free_gas_eV": {"r²SCAN+rVV10": 0.32, "rev-vdW-DF2": 0.5, "PBE0-D3(BJ)": 0.37, "r²SCAN": 0.58}, "r²SCAN+rVV10": {"zero-point_energy_above_the_free_gas's_eV": 0.08, "gas's_wavenumbers_per_cm": [290, 350, 440, 900, 1050, 1260, 1510, 1590, 3200], "gas's_bonds_Å": [0.994, 1.088], "nearest_contacts_Å": "H···O 1.32, H···O 1.79, H···O 2.16, H···Y 2.33, H···Y 2.36, O···Y 2.55", "gas's_Bader_charge": -0.12, "from_its_centre_to_the_untouched_film's_nearest_atom_Å": 2.17, "film's_largest_move_Å": "O 0.32", "film's_strain_energy_eV": 0.78, "film's_bonds_changed": "none", "gas's_atoms_from_its_centre_Å": "O 0.06 -0.01 0.03; H -0.43 -0.53 -0.80; H -0.49 0.73 0.40", "film's_atoms_within_4_Å_of_that_centre": "O -1.12 -1.33 -1.58; Y 1.24 2.01 -0.47; O -1.20 -0.30 2.16; Y 1.08 -0.76 2.23; O 2.43 0.70 0.76; Y -2.38 -1.07 0.40; O -0.58 2.44 0.92; O -0.58 1.89 -1.89; O 2.01 -2.08 0.08; Y 0.89 -2.44 -1.94; Y -1.65 0.44 -3.04; O -0.70 -2.91 1.93; Y -2.08 1.63 2.50; O 2.10 1.84 -2.46; O -3.55 0.76 0.90; O 2.51 -1.16 -2.55; Y 3.69 -0.73 -0.61; Y -1.80 3.43 -0.79"}}, "cell 2": {"energy_above_the_free_gas_eV": {"r²SCAN+rVV10": -0.63, "rev-vdW-DF2": -0.45, "PBE0-D3(BJ)": -0.61, "r²SCAN": -0.38}, "r²SCAN+rVV10": {"zero-point_energy_above_the_free_gas's_eV": 0.1, "gas's_wavenumbers_per_cm": [260, 290, 340, 820, 890, 1030, 1510, 2870, 2890], "gas's_bonds_Å": [1.009, 1.011], "nearest_contacts_Å": "H···O 1.58, H···O 1.66, H···Y 2.48, O···Y 2.49, H···O 2.51, H···Y 2.55", "gas's_Bader_charge": -0.09, "from_its_centre_to_the_untouched_film's_nearest_atom_Å": 2.11, "film's_largest_move_Å": "O 0.96", "film's_strain_energy_eV": 0.61, "part_of_that_which_stays_once_the_film_is_relaxed_without_the_gas_eV": 0.06, "film's_bonds_changed": {"broken": {"Y–O": 1}, "made": {"Y–O": 1}}, "gas's_atoms_from_its_centre_Å": "O -0.04 0.00 -0.05; H -0.01 -0.74 0.64; H 0.60 0.74 0.21", "film's_atoms_within_4_Å_of_that_centre": "O -0.86 -1.94 1.20; Y 0.32 -0.87 -2.36; Y -2.32 -1.09 -0.18; O 1.96 1.47 0.81; O 1.44 -2.10 -0.89; O 1.83 0.70 -2.03; O -1.82 -0.09 -2.17; O -1.55 2.29 0.71; Y 2.84 -0.34 -0.34; O 2.63 -1.32 1.60; Y 0.32 3.04 1.55; Y 0.11 -3.58 0.11; O -1.30 -2.68 -2.02; Y 2.37 0.50 2.81; Y -2.64 1.42 2.32; O 0.64 1.91 3.41; O -3.79 -0.12 1.16"}}, "cell 3": {"energy_above_the_free_gas_eV": {"r²SCAN+rVV10": -1.14, "rev-vdW-DF2": -0.96, "PBE0-D3(BJ)": -1.15, "r²SCAN": -0.89}, "r²SCAN+rVV10": {"zero-point_energy_above_the_free_gas's_eV": 0.07, "gas's_wavenumbers_per_cm": [260, 300, 430, 970, 1080, 1100, 1690, 1910, 2730], "gas's_bonds_Å": [1.018, 1.065], "nearest_contacts_Å": "H···O 1.43, H···O 1.60, O···Y 2.30, H···Y 2.58, O···Y 2.71, H···Y 2.74", "gas's_Bader_charge": -0.11, "from_its_centre_to_the_untouched_film's_nearest_atom_Å": 2.21, "film's_largest_move_Å": "O 0.34", "film's_strain_energy_eV": 0.65, "film's_bonds_changed": "none", "gas's_atoms_from_its_centre_Å": "O 0.03 0.01 0.06; H -0.53 0.72 -0.49; H 0.09 -0.84 -0.50", "film's_atoms_within_4_Å_of_that_centre": "Y 2.21 0.70 0.28; O -1.29 1.59 -1.35; O 0.01 -1.99 -1.60; Y -0.65 -0.50 2.64; O 1.45 -0.73 2.29; O -1.77 1.30 1.90; O -1.65 -2.03 1.39; Y -1.31 -0.50 -2.64; O 1.40 2.59 1.24; O 2.30 1.52 -1.71; O 3.15 -1.26 0.03; Y -2.49 2.52 0.20; Y -0.62 -3.50 -0.09; O -3.18 -0.75 -1.45; Y -3.59 -1.47 0.57; O -0.09 0.92 -3.82; Y -0.24 2.88 2.72"}}, "cell 4": {"energy_above_the_free_gas_eV": {"r²SCAN+rVV10": -1.25, "rev-vdW-DF2": -1.05, "PBE0-D3(BJ)": -1.17, "r²SCAN": -0.99}, "r²SCAN+rVV10": {"zero-point_energy_above_the_free_gas's_eV": 0.09, "gas's_wavenumbers_per_cm": [190, 330, 370, 870, 1050, 1120, 1590, 2420, 2850], "gas's_bonds_Å": [1.01, 1.034], "nearest_contacts_Å": "H···O 1.54, H···O 1.55, O···Y 2.38, H···Y 2.46, H···Y 2.54, H···Y 2.68", "gas's_Bader_charge": -0.11, "from_its_centre_to_the_untouched_film's_nearest_atom_Å": 2.45, "film's_largest_move_Å": "Y 0.19", "film's_strain_energy_eV": 0.43, "film's_bonds_changed": "none", "gas's_atoms_from_its_centre_Å": "O 0.03 0.01 0.06; H -0.87 -0.42 -0.12; H 0.42 0.28 -0.86", "film's_atoms_within_4_Å_of_that_centre": "Y -0.06 1.03 2.20; O -2.08 -1.38 0.09; O 1.14 0.93 -2.05; Y -0.34 -2.52 1.04; O 2.26 0.74 1.50; O -0.84 -0.94 2.59; O -1.98 1.53 -1.67; O -2.17 1.26 1.72; O 1.50 -2.76 -0.21; Y 2.81 1.44 -0.55; Y -3.21 0.57 -0.12; Y -0.12 2.84 -1.88; O 0.04 -2.20 -2.72; O 1.57 3.31 -0.50; Y 1.83 -0.84 -3.21; O -0.38 3.25 2.09; O 1.28 -2.66 2.68"}}, "cell 5": {"energy_above_the_free_gas_eV": {"r²SCAN+rVV10": -1.11, "rev-vdW-DF2": -0.91, "PBE0-D3(BJ)": -1.04, "r²SCAN": -0.86}, "r²SCAN+rVV10": {"zero-point_energy_above_the_free_gas's_eV": 0.11, "gas's_wavenumbers_per_cm": [210, 280, 380, 730, 940, 1080, 1590, 2660, 3160], "gas's_bonds_Å": [0.998, 1.023], "nearest_contacts_Å": "H···O 1.55, H···O 1.75, H···O 2.27, O···Y 2.43, H···Y 2.50, O···O 2.81", "gas's_Bader_charge": -0.08, "from_its_centre_to_the_untouched_film's_nearest_atom_Å": 2.41, "film's_largest_move_Å": "O 0.24", "film's_strain_energy_eV": 0.37, "film's_bonds_changed": "none", "gas's_atoms_from_its_centre_Å": "O 0.00 0.00 0.07; H 0.51 0.62 -0.56; H -0.54 -0.59 -0.54", "film's_atoms_within_4_Å_of_that_centre": "O 0.54 1.62 -1.75; Y 0.85 -1.64 1.65; O -1.88 -0.71 -1.66; Y -1.71 1.45 -1.39; O -1.42 -2.04 0.96; O 0.06 0.07 2.88; O 1.84 -2.26 -0.22; Y -2.00 -0.21 2.14; O -2.59 1.33 0.66; O 2.69 0.51 1.36; Y 3.51 -0.88 -0.17; Y -2.74 -2.56 -0.93; Y 1.55 1.70 3.24"}}}, "notes_on_the_results": {"doubts": ["The gas broke up or bonded to the film in 387 of the learned potential's 496 relaxations to a site. Those runs are left out. Many starts force it into tight places, so that share isn't a likelihood. Such a reaction could hold it more tightly, or carry it through in another form."]}, "run_times": ["r²SCAN+rVV10 relaxation and vibrations of the free gas, in VASP (3 atoms): 507 s on 16 vCPUs (Intel Xeon).", "single points in r²SCAN+rVV10, then rev-vdW-DF2, then r²SCAN, then PBE0-D3(BJ), in VASP, 11 runs (3 to 108 atoms): 158 to 4,406 s each on 16 vCPUs (AMD EPYC, Intel Xeon).", "r²SCAN+rVV10 relaxation of the film alone, in VASP, 6 runs (105 atoms): 367 to 2,326 s each on 16 vCPUs (AMD EPYC, Intel Xeon).", "the search for sites and paths with the learned potential PET-MAD-S 1.6, 5 runs (108 atoms): 497 to 883 s each on 16 vCPUs (AMD EPYC).", "r²SCAN+rVV10 relaxation of the gas at a site, in VASP, 10 runs (108 atoms): 217 to 1,022 s each on 16 vCPUs (AMD EPYC, Intel Xeon).", "single points in r²SCAN+rVV10, in VASP, 5 runs (105 atoms): 398 to 593 s each on 16 vCPUs (AMD EPYC, Intel Xeon).", "r²SCAN+rVV10 vibrations of the gas in the held film, in VASP, 5 runs (108 atoms): 1,432 to 4,344 s each on 16 vCPUs (AMD EPYC, Intel Xeon)."]}